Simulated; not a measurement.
{"formula": "CsMgScBr6", "space_group": "P312", "property": "spin–orbit splittings at the band edges", "method": {"name": "r²SCAN with spin–orbit coupling", "program": "dft", "known_error": "In our tests on 11 semiconductors with no atom heavier than tellurium, r²SCAN's split-off energies were typically 5% under the measured ones (in Carrier and Wei, arXiv:cond-mat/0403409), while its gaps are usually too narrow, and its spin splittings have had only one test against measurement (Sakano et al., arXiv:1205.3005)."}, "notes": ["The bands, and so the gap, were made self-consistent with spin–orbit coupling, with no atom moved.", "The remaining notes are on the crystal's structure and ground state.", "The gap of a halide in r²SCAN+rVV10 is typically 25 to 35% too narrow, by our tests."], "values": {"r²SCAN_gap_without_the_coupling_eV": 3.76, "r²SCAN_gap_with_the_coupling_eV": 3.59, "valence_top_at": "Γ", "conduction_bottom_at": "Γ", "valence_spin_splitting_meV": 0, "valence_spin_splitting_coefficient_α_eV_Å": "under 0.05", "conduction_spin_splitting_meV": 0, "conduction_spin_splitting_coefficient_α_eV_Å": "under 0.05"}, "structure": {"cell": {"a": 6.835, "c": 8.131}, "sites": [["Cs", "1a", 0, 0, 0], ["Mg", "1d", "1/3", "2/3", 0.5], ["Sc", "1f", "2/3", "1/3", 0.5], ["Br", "6l", 0.3668, 0.0017, 0.6878]], "relaxed_in": "r²SCAN+rVV10", "starting_structure": "a calculated one from the Alexandria database"}, "ground_state": {"method": "r²SCAN+rVV10", "program": "dft", "energy_above_hull_meV_per_atom": 48, "magnetic_order": "none"}, "notes_on_the_results": {"notes": ["Without the coupling, the conduction edge at Γ has three levels within 195 meV. With it, the second pair of levels there lies 187 meV higher than the first, and the third 207 meV higher. The closest fit to one threefold level has a split-off energy of 32 meV. That doesn't count as a value, since unrelated levels can fit so small an energy by chance.", "Without the coupling, the valence edge isn't a threefold level that lies clear of the other bands, so it gets no split-off energy.", "Spins at the valence edge: the band's two branches lie within 1 meV of each other. Near Γ they have no splitting that is linear in k, or one with a coefficient under 0.05 eV Å. The fit gives about 0.018, which is too small to be resolved here.", "Spins at the conduction edge: the band's two branches lie within 1 meV of each other. Near Γ they have no splitting that is linear in k, or one with a coefficient under 0.05 eV Å. The fit gives about 0.007, which is too small to be resolved here."]}, "run_times": {"this_property": ["r²SCAN single point, 2 runs (9 atoms): 9 s (48 k-points) and 17 s (150 k-points) on 4 vCPUs (Intel Xeon).", "r²SCAN single point with band energies, 2 runs (9 atoms, 48 k-points): 13 s (bands at 9 k-points) and 24 s (bands at 38 k-points) on 4 vCPUs (Intel Xeon).", "r²SCAN+SOC single point with band energies (9 atoms, 48 k-points, with a search for the band edges over many further k-points): 35 s on 16 vCPUs (Intel Xeon).", "Together these used 14 vCPU-minutes."]}}